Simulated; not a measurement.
{"formula": "WPt9Zn2", "space_group": "P4/mmm", "property": "plasma frequency and Fermi velocity", "method": {"name": "r²SCAN", "program": "The DFT code and BoltzTraP2 26.3.1", "known_error": "In our tests on 28 metals, its plasma frequencies missed the measured ones by 13% in the median and were mostly too high, most of all in the magnets Fe and FeSn, at 1.7 and 2.6 times the measured."}, "notes": ["BoltzTraP2 interpolated the bands from 1800 irreducible k-points. The sums over the Fermi surface are at 300 K, without spin–orbit coupling. The plasma frequency is Drude's, unscreened. All electrons are taken to have one mean free path λ, which isn't calculated. Correlations that make electrons heavier are left out."], "structure": {"cell": {"a": 3.92, "c": 11.671}, "sites": [["W", "1a", 0, 0, 0], ["Pt", "1c", 0.5, 0.5, 0], ["Pt", "2e", 0, 0.5, 0.5], ["Pt", "2h", 0.5, 0.5, 0.333], ["Pt", "4i", 0, 0.5, 0.164], ["Zn", "2g", 0, 0, 0.3405]], "relaxed_in": "r²SCAN", "starting_structure": "a calculated one from the Alexandria database"}, "values": {"plasma_frequency_eV": 3.48, "rms_fermi_velocity_1e5_m_per_s": 3.39, "resistivity_times_mean_free_path_1e-16_ohm_m2": 15.4, "lowest_plasma_frequency_eV": 2.54, "highest_plasma_frequency_eV": 3.87, "resistivity_times_mean_free_path_along_best_axis_1e-16_ohm_m2": 12.6, "resistivity_times_mean_free_path_along_worst_axis_1e-16_ohm_m2": 27.8}, "ground_state": {"method": "r²SCAN", "program": "dft", "energy_above_hull_meV_per_atom": 0, "magnetic_order": "none"}, "notes_on_the_results": {"notes": ["The plasma frequency is 3.87 eV in the ab plane and 2.54 along c, with a root mean square of 3.48. On their own k-mesh, these sums have 0.60 states per eV and atom at the Fermi level.", "The resistivity times λ is 12.6 × 10⁻¹⁶ Ω m² in the ab plane and 27.8 along c, with a harmonic mean of 15.4."]}, "run_times": {"this_property": ["r²SCAN single point with band energies (12 atoms, 256 k-points, bands at 56 k-points): 23 s on 4 vCPUs (AMD EPYC).", "r²SCAN single point with band energies, 9 runs (12 atoms, 256 k-points): from 12 s (bands at 126 k-points) to 36 s (bands at 900 k-points) on 16 vCPUs (AMD EPYC), summing to 3.4 min.", "BoltzTraP2, band interpolation and Boltzmann transport, 5 runs (12 atoms, 9 bands): from 6 s (300 irreducible k-points) to 47 s (1,800 irreducible k-points) on 4 vCPUs (AMD EPYC), summing to 87 s.", "Together these used 61 vCPU-minutes."]}}